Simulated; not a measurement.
{"formula": "K4Na2Pd(HIO6)2·8H2O", "space_group": "P-1", "property": "spin–orbit splittings at the band edges", "method": {"name": "r²SCAN with spin–orbit coupling", "program": "dft", "known_error": "In our tests on 11 semiconductors with no atom heavier than tellurium, r²SCAN's split-off energies were typically 5% under the measured ones (in Carrier and Wei, arXiv:cond-mat/0403409), while its gaps are usually too narrow, and its spin splittings have had only one test against measurement (Sakano et al., arXiv:1205.3005)."}, "notes": ["The bands, and so the gap, were made self-consistent with spin–orbit coupling, with no atom moved.", "The crystal has an inversion, which with time reversal keeps every level twofold, so no band's spins are split.", "Coordinates of k are in the reciprocal axes of the conventional cell.", "The remaining notes are on the crystal's structure and ground state.", "In our tests on compounds of Rh, Ir, Pd, Pt or Au with oxygen or a halogen, the gap in r²SCAN was typically 30 to 50% narrower than HSE06's, which may itself be too wide."], "structure": {"cell": {"a": 6.726, "b": 7.205, "c": 10.805, "alpha": 93.33, "beta": 103.29, "gamma": 94.96}, "sites": [["K", "2i", 0.3939, 0.6644, 0.3912], ["K", "2i", 0.4146, 0.6798, 0.8636], ["Na", "2i", 0.2075, 0.1755, 0.7663], ["Pd", "1a", 0, 0, 0], ["H", "2i", 0.0383, 0.4713, 0.8806], ["H", "2i", 0.1209, 0.5114, 0.6293], ["H", "2i", 0.1422, 0.3534, 0.5314], ["H", "2i", 0.149, 0.3842, 1.004], ["H", "2i", 0.1909, 0.9855, 0.4309], ["H", "2i", 0.1773, 0.8739, 0.6112], ["H", "2i", 0.321, 0.639, 0.1362], ["H", "2i", 0.3553, 0.8572, 0.1401], ["H", "2i", 0.4136, 0.8937, 0.6216], ["I", "2i", 0.1556, 0.2027, 0.2588], ["O", "2i", 0.0144, 0.2966, 0.3727], ["O", "2i", 0.1022, 0.8941, 0.8537], ["O", "2i", 0.1413, 0.9577, 0.3382], ["O", "2i", 0.1587, 0.4043, 0.9167], ["O", "2i", 0.1707, 0.4223, 0.1774], ["O", "2i", 0.2021, 0.4063, 0.6197], ["O", "2i", 0.2635, 0.0712, 0.1316], ["O", "2i", 0.2914, 0.9646, 0.6024], ["O", "2i", 0.4125, 0.2639, 0.3622], ["O", "2i", 0.4259, 0.7422, 0.1393]], "relaxed_in": "r²SCAN", "starting_structure": "a measured one from the Crystallography Open Database"}, "values": {"r²SCAN_gap_without_the_coupling_eV": 2.49, "r²SCAN_gap_with_the_coupling_eV": 2.43, "valence_top_at": "zone-boundary point k = (−0.5, 0.5, 0.5)", "conduction_bottom_at": "Γ", "valence_split_off_energy_eV": 0.31, "valence_spin_splitting_meV": 0, "valence_spin_splitting_coefficient_α_eV_Å": 0, "conduction_spin_splitting_meV": 0, "conduction_spin_splitting_coefficient_α_eV_Å": 0}, "ground_state": {"method": "r²SCAN", "program": "dft", "energy_above_hull_meV_per_atom": 0, "magnetic_order": "none"}, "notes_on_the_results": {"notes": ["Without the coupling, the valence edge at the zone-boundary point k = (0.5, 0, −0.5) has three levels within 220 meV. With it, the second pair of levels there lies 118 meV lower than the first, and the third 406 meV lower. That fits one threefold level which the crystal field has split, with a split-off energy of 311 meV, though the levels' orbitals weren't examined.", "Without the coupling, the conduction edge isn't a threefold level that lies clear of the other bands, so it gets no split-off energy."]}, "run_times": {"this_property": ["r²SCAN+SOC single point with band energies (47 atoms, 24 k-points, with a search for the band edges over many further k-points): 44 s on 16 vCPUs (AMD EPYC)."]}}